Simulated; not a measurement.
{"formula": "NbB2", "space_group": "P6/mmm", "property": "relaxed structure and ground state", "method": {"name": "PBE", "program": "dft", "in_general": "The crystal is relaxed with density functional theory in a plane-wave PAW code, using PBE, a GGA functional, with spin. DFT starts from a learned potential's guess (PET-MAD or PET-OMat) where that lies near the starting structure, and from the starting structure too where the guess goes far. A few collinear magnetic orders are tried wherever a moment survives, and the relaxation keeps the starting symmetry unless such an order lowers it. All this is at 0 K, for perfectly ordered crystals, without zero-point energy, spin–orbit coupling, a Hubbard U or long-range dispersion forces."}, "structure": {"cell": {"a": 3.109, "c": 3.326}, "sites": [["Nb", "1a", 0, 0, 0], ["B", "2d", "1/3", "2/3", 0.5]], "relaxed_in": "PBE", "starting_structure": "a calculated one from the Materials Project", "before_relaxation": {"space_group": "P6/mmm", "cell": {"a": 3.111, "c": 3.345}, "sites": [["Nb", "1a", 0, 0, 0], ["B", "2d", "1/3", "2/3", 0.5]]}}, "values": {"volume_Å3_per_atom": 9.28, "density_g_per_cm3": 6.83, "formation_energy_eV_per_atom": -0.73, "band_gap_eV": 0.0, "magnetic_order": "none"}, "notes_on_the_results": {"notes": ["Relaxed NbB₂: space group P6/mmm, 3 atoms in the primitive cell, 9.28 Å³ per atom, 6.83 g/cm³", "Neighbours: Nb has 12 B at 2.45 Å and 8 Nb (6 at 3.11 and 2 at 3.33 Å). B has 3 B at 1.80 Å and 6 Nb at 2.45 Å.", "Formation energy: −0.730 eV per atom, from bcc Nb (space group Im-3m) and α-rhombohedral B (space group R-3m).", "Magnetism: no moments. No lower state came from starting with parallel spins.", "Band gap (PBE): none, so it is a metal. The density of states at the Fermi level, averaged over about 0.1 eV, is 0.35 per eV per atom."]}, "run_times": {"this_calculation": ["PBE single point, 4 runs (3 atoms): from 2 s (448 k-points, spin-polarised) to 2 s (11×11×11 k-mesh, spin-polarised, light settings) on 4 vCPUs (AMD EPYC), summing to 8 s.", "PBE relaxation, 2 runs (3 atoms, 5 steps): 3 s (1,584 k-points) and 7 s (8,820 k-points) on 4 vCPUs (AMD EPYC).", "PBE single point with band energies (3 atoms, 2,028 k-points, bands at 540 k-points): 3 s on 4 vCPUs (AMD EPYC).", "Together these used 84 vCPU-seconds."]}}